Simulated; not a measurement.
{"material": "amorphous Ga₂₉Sn₂₈In₂₂Zn₂₁ oxide", "nominal_atomic_percent": {"Ga": 11.44, "In": 8.68, "O": 60.55, "Sn": 11.05, "Zn": 8.28}, "how_its_cells_were_made": "The learned potential PET-MAD-S 1.6 cooled 6 melts of about 99 atoms (starting temperature 3300 to 4000 K) at 75 to 220 K/ps, with its pressure corrected to DFT's, to 45% of their starting temperature, and then to 300 K in a few ps. VASP, in r²SCAN+rVV10 without spin, then relaxed each glass's atoms and volume at 0 K. Springs kept the hot anions from pairing. So fast a quench leaves more disorder than a real glass has, and the composition may really crystallise or unmix.", "cell": "Number 2 of 6. One cell's values scatter about the glass's.", "atoms_in_the_cell": {"Ga": 12, "In": 8, "O": 60, "Sn": 11, "Zn": 8}, "structure": {"method": "A learned potential's quench, last relaxed in r²SCAN+rVV10 by our DFT code.", "cubic_cell_side_angstrom": 10.814, "positions_angstrom": {"Ga": [[10.27, 10.36, 9.27], [0.71, 2.61, 9.79], [6.89, 3.76, 5.78], [9.79, 7.14, 8.34], [0.06, 9.25, 6.38], [1.23, 9.55, 1.26], [6.96, 0.03, 8.23], [0.83, 1.57, 5.45], [6.43, 8.6, 10.39], [6.36, 7.68, 7.46], [4.55, 9.19, 1.79], [8.84, 9.88, 1.39]], "In": [[2.34, 5.18, 2.9], [0.62, 4.37, 7.25], [5.42, 0.09, 4.71], [3.73, 3.12, 5.87], [9.32, 1.89, 7.11], [4.02, 5.7, 7.97], [3.32, 3.79, 0.19], [8.39, 3.39, 0.61]], "O": [[3.87, 1.4, 4.54], [1.7, 0.56, 1.37], [0.8, 0.77, 9.03], [9.52, 0.45, 2.45], [7.35, 3.87, 9.71], [10.28, 9.94, 0.24], [2.6, 6.84, 8.97], [8.84, 1.23, 5.17], [4.51, 7.34, 6.62], [2.5, 4.96, 6.62], [6.54, 2.94, 4.12], [0.88, 6.15, 1.55], [6.6, 10.55, 6.44], [4.68, 4.23, 9.45], [7.16, 10.62, 3.66], [10.35, 3.18, 8.45], [6.95, 7.03, 0.32], [10.58, 6.3, 6.78], [5.62, 6.72, 8.85], [8.42, 4.73, 5.68], [6.03, 5.76, 3.8], [1.53, 4.47, 10.0], [10.28, 2.49, 0.33], [5.37, 4.31, 6.71], [9.52, 3.1, 2.84], [3.76, 3.99, 3.98], [1.89, 3.15, 1.98], [4.58, 2.61, 1.54], [2.03, 2.15, 6.75], [10.7, 3.16, 5.68], [9.44, 8.59, 5.39], [10.11, 6.35, 9.89], [5.72, 8.11, 2.78], [4.02, 5.26, 1.55], [7.09, 4.77, 1.66], [8.81, 6.25, 3.63], [8.13, 6.92, 7.63], [4.69, 9.0, 10.78], [7.22, 9.98, 0.57], [7.3, 2.54, 7.14], [4.16, 9.25, 4.82], [0.46, 8.91, 2.94], [0.09, 0.23, 6.42], [10.47, 8.85, 8.17], [8.78, 0.38, 8.5], [6.81, 7.68, 5.57], [7.3, 1.96, 1.56], [4.73, 0.16, 2.19], [8.82, 8.08, 1.97], [3.07, 6.8, 4.15], [1.31, 1.3, 3.75], [1.54, 8.43, 10.65], [2.83, 8.94, 2.15], [6.12, 1.11, 9.52], [4.45, 1.88, 7.53], [3.24, 9.96, 8.21], [6.74, 9.08, 8.65], [2.61, 2.16, 9.92], [0.54, 5.74, 4.11], [1.62, 8.5, 5.81]], "Sn": [[8.06, 1.61, 3.38], [2.74, 1.04, 8.3], [7.21, 6.76, 2.28], [0.21, 1.82, 2.09], [1.2, 6.45, 10.38], [10.45, 7.15, 2.8], [5.92, 2.89, 8.58], [3.17, 1.49, 2.62], [8.63, 6.72, 5.68], [5.39, 4.11, 2.72], [4.98, 7.34, 4.59]], "Zn": [[3.2, 8.6, 9.65], [9.87, 4.31, 4.31], [3.39, 8.98, 6.62], [6.43, 5.5, 10.08], [8.2, 10.12, 5.29], [1.68, 6.51, 5.63], [2.27, 8.74, 3.93], [6.01, 0.8, 0.72]]}}, "density": {"method": "The volume that VASP's r²SCAN+rVV10 gave after the learned potential's quench.", "known_error": "It was 4% from the measured density (root mean square) in 45 oxide glasses and dense films.", "g_per_cm3": 5.97}, "thermal_conductivity": {"method": "Calculated by the harmonic theory of Allen and Feldman, in r²SCAN+rVV10 without spin, by our plane-wave PAW DFT code. That relaxed the cell's atoms again at its volume, to 0.003 eV/Å, and found its force constants by perturbation theory, at 500 eV and Γ. They were interpolated to 4×4×4 wavevectors, with the long-ranged forces of the Born charges. A mode's diffusivity sums its couplings to the others by the heat flux, and we gave that sum's delta function a Gaussian's standard deviation of 1 meV, which is four spacings of the lower half of the modes. The modes have Bose–Einstein statistics, and the structure is frozen at every temperature. Anharmonicity, the long free paths of sound waves, any electrons' heat and a film's interfaces are left out.", "known_error": "It usually reads low, and it failed its check on films. For about 55 bulk oxide glasses at room temperature, it gave a median 0.8 of the measured value, and 0.65 to 1.1 for eight in ten. About a quarter of those were measured as diffusivities, which we multiplied by our own heat capacities. For 19 oxide and nitride films the median was 0.8 too, but that range was 0.5 to 1.6, and it predicted the changes between one laboratory's films no better than assuming none. In–Zn and In–Ga–Zn oxides read 0.45 to 0.75, and no oxide of Hf or Zr could be checked. Other temperatures are nearly unchecked, and the cold values can be much lower still, as Si₃N₄'s was at 100 K.", "at_300_k_w_per_m_k": 0.771, "along_x_y_and_z_at_300_k_w_per_m_k": [0.839, 0.7, 0.773], "by_temperature_w_per_m_k": {"100 K": 0.443, "150 K": 0.577, "200 K": 0.667, "250 K": 0.728, "300 K": 0.771, "400 K": 0.823, "500 K": 0.852, "600 K": 0.869}}, "dielectric_response": {"method": "Perturbation theory in r²SCAN+rVV10 by our DFT code, on a shifted 2×2×2 mesh, with the ions' part from the harmonic modes at Γ. One soft mode can dominate that part in a cell.", "known_error": "These weren't themselves checked against measurements. In 356 oxide cells both constants were a median 2% above those of a method in VASP, whose static constant erred by about 25% against measured oxides. That one was 1.6 to 1.8 times too high for five of nine films with much La or Zr, and only 0.4 to 0.6 of the four highest measured constants, those of Nb₂O₅, SrTa₂O₆, LaLuO₃ and a bismuth borate.", "electronic_dielectric_constant": 4.01, "static_dielectric_constant": 12.2, "mean_born_charges_e": {"Ga": 2.98, "In": 3.22, "O": -2.03, "Sn": 3.92, "Zn": 2.15}}, "notes_on_the_results": {"remarks": ["1 of the 6 melts showed Bragg peaks at first, and ended amorphous only when cooled again, faster."]}, "run_times": ["r²SCAN+rVV10 relaxation, perturbation theory with a field and Allen–Feldman sums in our DFT code (99 atoms): 759 s on 16 vCPUs (AMD EPYC)."]}